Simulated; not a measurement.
{"formula": "CaAl2Ge2", "space_group": "P6_3/mmc", "property": "band gap", "method": {"name": "HSE06, without phonons or spin–orbit coupling", "program": "dft", "known_error": "In our tests HSE06 closed several narrow gaps, of up to 0.3 eV, and an optical one of 0.75 eV. A zero can also be false where the real crystal has a lower symmetry."}, "caution": "The crystal's structure or ground state is in some doubt; see the notes after the results.", "structure": {"cell": {"a": 4.165, "c": 14.432}, "sites": [["Ca", "2b", 0, 0, 0.25], ["Al", "4f", "1/3", "2/3", 0.0639], ["Ge", "4f", "1/3", "2/3", 0.6178]], "relaxed_in": "r²SCAN", "starting_structure": "a calculated one from the Alexandria database"}, "values": {"band_gap_eV": 0.0}, "ground_state": {"method": "r²SCAN", "program": "dft", "energy_above_hull_meV_per_atom": 41, "band_gap_eV": 0.0, "magnetic_order": "none"}, "notes_on_the_results": {"notes": ["The valence and conduction bands overlap, by at least 0.15 eV.", "The remaining notes are on the crystal's structure and ground state.", "The crystal lies 41 meV per atom above another structure of this formula, a measured one (COD 8101147) in space group P-3m1.", "The ground state's bands, in r²SCAN, touch or overlap only slightly, and that functional can close a real gap."]}, "run_times": {"this_property": ["HSE06 single point with band energies (10 atoms, 98 k-points, bands at 4 k-points): 22 s on 16 vCPUs (AMD EPYC)."]}}